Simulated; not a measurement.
{"formula": "CaSnF6", "space_group": "Fm-3m", "property": "point defect", "of": {"defect": "F vacancy"}, "method": {"name": "HSE06 supercell at one k-point, with the atoms held where r²SCAN left them after a search in PBEsol, and corrected for its size", "program": "VASP 6.6.1, with our DFT code for the band gap and the permittivities, and pydefect 0.10.1 for the correction", "known_error": "Seven anion vacancies' levels were 0.5 eV from measured ones on average."}, "notes": ["Charges from +1 to −1 were calculated, in a supercell of 48 atoms whose images lie 10.3 Å apart. There, at one mean-value k-point, away from Γ, VASP relaxed seven defect structures with PBEsol, and then, with r²SCAN, the best at each charge that the defect held. A relaxation stops, often at its first step in the second functional, once it is predicted to gain under 4 meV more in the first or 8 meV in the second, and that gain is counted. One that runs out of steps may have up to 50 meV left. The size correction (after Kumagai and Oba) uses a static permittivity of 4.4.", "VASP then ran HSE06 on three of the defect's structures and on the perfect cell, with the atoms held. Those are the states that were stable in r²SCAN or might become so, and the hybrid hasn't tested any other charge. The valence-band top is the perfect cell's highest level, moved by r²SCAN's step from its k-point to the true top, and the gap of 8.1 eV is HSE06's by our DFT code. These values leave out spin–orbit coupling, which hardly changes the ground state's gap.", "The remaining notes are on the crystal's structure and ground state.", "The gap of a halide in r²SCAN is typically 25 to 35% too narrow, by our tests."], "caution": "Some of these results are doubtful; see the notes after them.", "values": {"host_band_gap_eV": 8.1, "stable_charges": [1, 0, -1], "transition_levels": [{"charges": "+1/0", "above_valence_band_eV": 5.27, "below_conduction_band_eV": 2.82}, {"charges": "0/-1", "above_valence_band_eV": 6.27, "below_conduction_band_eV": 1.83}]}, "structure": {"cell": {"a": 8.427}, "sites": [["Ca", "4a", 0, 0, 0], ["Sn", "4b", 0.5, 0.5, 0.5], ["F", "24e", 0.2664, 0, 0]], "relaxed_in": "r²SCAN", "starting_structure": "a calculated one from the Materials Project"}, "ground_state": {"method": "r²SCAN", "program": "our DFT code", "energy_above_hull_meV_per_atom": 0, "magnetic_order": "none"}, "notes_on_the_results": {"notes": ["As the Fermi level rises through the gap, the defect's charge goes from +1 to 0, then −1. (+1/0) lies 5.27 eV above the valence-band top and 2.82 eV below the conduction-band bottom. (0/−1) lies 6.27 eV above the valence-band top and 1.83 eV below the conduction-band bottom.", "Counting from the valence-band top, the study from r²SCAN's energies, in the same gap, has (+1/0) at 5.14 eV; (0/−1) at 6.23 eV.", "At a charge of +1, its nearest Sn (at first 1.97 Å away) moves about 0.15 Å outwards, and its nearest Ca (at first 2.25 Å away) moves about 0.1 Å outwards. At a charge of 0, with one unpaired electron and 58% of the atoms' spin on one Sn, its nearest Sn (at first 1.97 Å away) moves about 0.15 Å inwards, and its nearest Ca (at first 2.25 Å away) moves about 0.15 Å outwards. At a charge of −1, its nearest Sn (at first 1.97 Å away) moves about 0.5 Å inwards, and its nearest Ca (at first 2.25 Å away) moves about 0.05 Å outwards.", "HSE06 often makes so wide a gap too narrow, by a few tenths of an eV or, in the widest, by over 2 eV, so levels may lie further from one edge or both than is given, and one just inside the true gap may be missed.", "Another form of this crystal is 2 meV per atom lower, so this one may be unstable to a distortion that this supercell can't hold."]}, "run_times": {"this_property": ["Our DFT code, HSE06 single point (8 atoms, 4×4×4 k-mesh): 12 s on 16 vCPUs (AMD EPYC).", "Our DFT code, r²SCAN single point with band energies (8 atoms, 5×5×5 k-mesh, bands at 4 k-points): 5 s on 4 vCPUs (AMD EPYC).", "Our DFT code, r²SCAN DFPT Γ-point phonons, permittivity and Born charges with their ground state (8 atoms, 4×4×4 k-mesh, further k-points of its own for the field's response): 27 s on 4 vCPUs (AMD EPYC).", "pydefect, finite-size charge corrections, 8 runs: 2 to 3 s each on 4 vCPUs, summing to 18 s.", "Its runs, timed or not, include those on the perfect crystal, and the semilocal search for the defect's structures."]}}